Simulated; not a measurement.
{"formula": "SnO", "space_group": "Pmn2_1", "property": "point defect", "of": {"defect": "Li on Sn's site"}, "method": {"name": "HSE06 supercell at one k-point, with the atoms held where r²SCAN+rVV10 left them after a search in PBEsol, and corrected for its size", "program": "VASP 6.6.1, with our DFT code for the band gap and the permittivities, and pydefect 0.10.1 for the correction"}, "notes": ["Charges from +1 to −1 were calculated, in a supercell of 48 atoms whose images lie 9.9 Å apart. There, at one mean-value k-point, away from Γ, VASP relaxed ten defect structures with PBEsol, and then, with r²SCAN+rVV10, the best at each charge that the defect held. A relaxation stops, often at its first step in the second functional, once it is predicted to gain under 4 meV more in the first or 8 meV in the second, and that gain is counted. One that runs out of steps may have up to 50 meV left. The size correction (after Kumagai and Oba) uses a static permittivity of 9.5 to 13.9 by axis.", "This Li has no valence electron left to give once the defect's charge is −1, so at +1 the further holes are on the host's atoms. Only the nearest neighbours are listed, so longer bonds may be left out.", "The remaining notes are on the crystal's structure and ground state.", "A real form can lie above another if it is made at high pressure or temperature. DFT can also misrank two forms, as r²SCAN puts rutile above anatase, and hcp Co above bcc.", "The gap in r²SCAN+rVV10 is typically 20 to 30% too narrow, by our tests."], "caution": "The crystal's structure or ground state is in some doubt; see the notes after the results.", "structure": {"cell": {"a": 3.303, "b": 5.757, "c": 4.001}, "sites": [["Sn", "2a", 0, 0.2295, 0], ["O", "2a", 0, 0.8936, 0.2156]], "relaxed_in": "r²SCAN+rVV10", "starting_structure": "a calculated one from the Materials Project"}, "values": {"host_band_gap_eV": 2.08, "stable_charges": [1, -1], "transition_levels": [{"charges": "+1/-1", "above_valence_band_eV": 0.21, "below_conduction_band_eV": 1.87}]}, "ground_state": {"method": "r²SCAN+rVV10", "program": "our DFT code", "energy_above_hull_meV_per_atom": 130, "magnetic_order": "none"}, "notes_on_the_results": {"notes": ["VASP then ran HSE06 on three of the defect's structures and on the perfect cell, with the atoms held. Those are the states that were stable in r²SCAN or might become so, and the hybrid hasn't tested any other charge. The valence-band top is the perfect cell's highest level, moved by r²SCAN's step from its k-point to the true top, and the gap of 2.1 eV is HSE06's by our DFT code. These values leave out spin–orbit coupling, which narrows the ground state's gap by 0.08 eV.", "As the Fermi level rises through the gap, the defect's charge goes from +1 to −1. (+1/−1) lies 0.21 eV above the valence-band top and 1.87 eV below the conduction-band bottom. It takes more than one electron at once (negative U), and there the charge 0 lies 0.14 eV higher by a hydrogen-like estimate.", "Counting from the valence-band top, the study from r²SCAN+rVV10's energies, in the same gap, has (+1/−1) at 0.10 eV.", "At a charge of −1, it has 3 O at 1.88 to 1.91 Å, where Sn had 3 O at 2.12 Å, and lies 0.7 Å off the site. At a charge of +1, it has 3 O at 1.83 to 2.15 Å, where Sn had 3 O at 2.12 Å (of which 1 O is now 3.71 Å away), and lies 1.3 Å off the site, and one Sn atom has moved 1.3 Å towards the defect's site.", "The remaining notes are on the crystal's structure and ground state.", "Another structure of this formula, a measured one (COD 1100021) in space group P4/nmm, lies 91 meV per atom below the crystal."], "on_the_method": {"known_error": "Only two deep acceptors' levels were checked, which were 0.06 and 0.13 eV deeper than measured."}}, "run_times": {"this_property": ["Our DFT code, r²SCAN single point, 2 runs (4 atoms): 3 s (120 k-points) and 7 s (490 k-points) on 4 vCPUs (Intel Xeon 6975P-C).", "Our DFT code, r²SCAN single point with band energies, 3 runs (4 atoms, 120 k-points): from 3 s (bands at 20 k-points) to 8 s (bands at 151 k-points) on 4 vCPUs, summing to 15 s.", "Our DFT code, HSE06 single point with band energies (4 atoms, 120 k-points, bands at 5 k-points): 32 s on 16 vCPUs (AMD EPYC).", "Our DFT code, r²SCAN single point with band energies (4 atoms, 315 k-points, bands at 4 k-points): 5 s on 4 vCPUs (AMD EPYC).", "Our DFT code, r²SCAN DFPT Γ-point phonons, permittivity and Born charges with their ground state (4 atoms, 180 k-points, further k-points of its own for the field's response): 30 s on 4 vCPUs (Intel Xeon 6975P-C).", "pydefect, finite-size charge corrections, 11 runs: 2 to 3 s each on 4 vCPUs, summing to 29 s.", "Its runs, timed or not, include those on the perfect crystal, and the semilocal search for the defect's structures."]}}